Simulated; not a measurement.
{"formula": "DyMn2", "space_group": "Cmcm", "property": "magnetic moments under pressure", "method": {"name": "r²SCAN, from cells of slightly less and more volume with the shape and atoms relaxed, at 0 K", "program": "our DFT code", "known_error": "In our tests of r²SCAN on three strongly magnetic metals, the net moment's fall with pressure was within 12% of the measured one in two of them, but three times too small in YFe₂, and in 29 crystals whose d ln m/d ln V was 1 or more, another meta-GGA found no magnetic order in half, and typically differed by a factor of two in the rest; none of those tests used our PAW files with 4f in the core."}, "notes": ["r²SCAN can give V, Cr or Mn moments that are too large, or that the real metal lacks, and may then make it far too soft. In one test, on ten metals in which a third or more of the atoms were of those elements and had at least 1 μB, three bulk moduli were 24 to 43% below the measured ones, and the rest within 18%.", "The remaining notes are on the crystal's structure and ground state.", "Dy is calculated as trivalent, with its 4f electrons held in the core, so their moment and levels are left out. Its PAW file is pslibrary's, regenerated with an added f projector that was set by agreement with VASP.", "A non-collinear magnetic order, of which none was calculated, may be lower.", "r²SCAN can give a metal moments that are too large, or that the real one lacks, and can choose the wrong order.", "r²SCAN's large moments on Mn made several metals' volumes over 5% too large in our tests."], "values": {"log_moment_slope_with_log_volume": 0.74, "hydrostatic_bulk_modulus_GPa": 54.5}, "measured": ["Measured on DyMn2 (C15, Fd-3m): bulk modulus 63.2 GPa."], "structure": {"cell": {"a": 5.534, "b": 9.407, "c": 8.945}, "sites": [["Dy", "8f", 0, 0.3299, 0.0633], ["Mn", "4a", 0, 0, 0], ["Mn", "4c", 0, 0.8177, 0.25], ["Mn", "8g", 0.2479, 0.0709, 0.25]], "relaxed_in": "r²SCAN", "starting_structure": "a calculated one from the Materials Project"}, "ground_state": {"method": "r²SCAN", "program": "our DFT code", "energy_above_hull_meV_per_atom": 12, "magnetic_order_without_4f_moments": "ferrimagnetic"}, "notes_on_the_results": {"notes": ["With 2% less and more volume (steps of 0.02 in ln V), and the shape and atoms relaxed, in the same magnetic order, the pressure changes by +1.13 and −1.05 GPa, which is a bulk modulus of 54.5 GPa. Each 1% of volume changes a by 0.33%, b by 0.35% and c by 0.32%.", "The integral of the spin density's size, which is 2.78 μB per atom, changes by −1.51% when squeezed and by +1.46% when stretched, so d ln m/d ln V is 0.74. The net moment changes by +0.002 and −0.002 μB per formula unit.", "The remaining notes are on the crystal's structure and ground state.", "The crystal's relaxation began in space group P6_3/mmc with 12 atoms in the primitive cell, and didn't keep that symmetry.", "The crystal lies 12 meV per atom above another structure of this formula, one from the Materials Project in space group Fd-3m.", "Its opposed Mn moments are equal, as in an antiferromagnet, and it counts as ferrimagnetic only because no symmetry relates their sites."]}, "run_times": {"this_property": ["Our DFT code, r²SCAN relaxation in a fixed cell, 8 runs (12 atoms, 384 k-points, spin-polarised): from 37 s (3 steps) to 80 s (5 steps) on 16 vCPUs (AMD EPYC), summing to 8.2 min."]}}